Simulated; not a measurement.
{"formula": "Zr3TiO8", "space_group": "I-42m", "property": "point defect", "of": {"defect": "Zr vacancy", "site": ["Zr", "2a", 0, 0, 0]}, "method": {"name": "r²SCAN supercell at one k-point, searched from several starting structures in PBEsol, corrected for its size, and set against HSE06's band edges", "program": "VASP 6.6.1, with our DFT code for the band edges and the permittivity, and pydefect 0.10.1 for the correction", "known_error": "This sort of defect wasn't checked systematically, but donors' levels deeper than 0.1 eV were 0.4 eV from measured ones on average, and anion vacancies' 0.6 eV; formation energies were 0.5 eV off for Schottky and Frenkel pairs, nearly all in halides, and a like calculation of neutral oxygen vacancies was 0.8 eV off."}, "notes": ["Only the nearest neighbours are listed, so longer bonds may be left out.", "The remaining notes are on the crystal's structure and ground state.", "In a wide-gap oxide of Ti, V, Nb, Ta, Mo or W, the gap in r²SCAN is typically 0 to 15% below the measured edge of absorption, by our tests."], "caution": "Some of these results are doubtful; see the notes after them.", "values": {"stable_charges": null, "transition_levels": null, "formation_energy_with_fermi_level_at_valence_band_top_eV": null, "formation_energy_with_fermi_level_in_mid_gap_eV": null}, "structure": {"cell": {"a": 5.041, "c": 10.462}, "sites": [["Zr", "2a", 0, 0, 0], ["Zr", "4d", 0, 0.5, 0.25], ["Ti", "2b", 0, 0, 0.5], ["O", "8i", 0.2073, 0.2073, 0.1572], ["O", "8i", 0.2222, 0.2222, 0.4085]], "relaxed_in": "r²SCAN", "starting_structure": "a calculated one from the Materials Project"}, "ground_state": {"method": "r²SCAN", "program": "our DFT code", "energy_above_hull_meV_per_atom": 22, "magnetic_order": "none"}, "notes_on_the_results": {"notes": ["Charges from +4 to −4 were calculated, in a supercell of 60 atoms whose images lie 9.5 Å apart. There, at one mean-value k-point, away from Γ, VASP relaxed 65 defect structures with PBEsol, and then, with r²SCAN, the best at each charge that the defect held. A relaxation stops, often at its first step in the second functional, once it is predicted to gain under 4 meV more in the first or 8 meV in the second, and that gain is counted. One that runs out of steps may have up to 50 meV left. The size correction (after Kumagai and Oba) uses a static permittivity of 18 to 49 by axis. Of two sites it is on the one that is lowest at a charge of −4, by 0.77 eV in PBEsol. Its other charges were started only there, and on another site its levels may differ.", "The band edges are HSE06's, by our DFT code, 5.1 eV apart. Aligned by the mean electrostatic potential, HSE06's valence-band top lies 0.69 eV below r²SCAN's, and its conduction-band bottom 0.59 eV above r²SCAN's, whose gap is 3.85 eV with the supercell's settings. Unless it is said below, a deep level stays put while those edges move, so its depth changes by that edge's shift.", "The defect's levels aren't settled, since at a charge of +3 the whole cell rearranged. Started from the same rearrangement, the perfect supercell gains nothing that matters in PBEsol, so the rearrangement is the defect's own, and reaches too far for this cell.", "The study goes on without counting those runs of the defect, so none of the numbers below is settled. As the Fermi level rises through the gap, the defect's charge goes from +4 to +3, then −4. (+4/+3) lies 0.86 eV above the valence-band top and 4.27 eV below the conduction-band bottom. (+3/−4) isn't settled: at a charge of +1, its electron might trap itself in so polar a crystal, and no distortion that would trap it was calculated. The charge of −4 may not be stable at all, since the state at a charge of +1 may lie lower.", "At a charge of −4, its 8 nearest O (at first 2.21 Å away) move about 0.25 Å outwards. At a charge of +3, with one unpaired electron and 84% of the atoms' spin on three O, one O atom nearby moves 1.6 Å, and then has 2 O at 1.34 to 1.59 Å, while one other O atom moves 1.5 Å towards the site, and 4 atoms have between them formed 2 O–O bonds of 1.27 to 1.34 Å. At a charge of +4, one O atom nearby moves 1.9 Å, into the empty site, and then has 2 O at 1.31 to 1.48 Å, while 2 other O atoms move 1.5 to 1.8 Å, and 5 atoms have between them formed 3 O–O bonds of 1.31 to 1.48 Å.", "Formation energy, not settled: 1.88 eV with the Fermi level in mid-gap (2.68 eV at the valence-band top and −8.38 eV at the conduction-band bottom), under the conditions of growth that favour the defect most, with a chemical potential, counted from the element at 0 K, of −9.03 eV for Zr, in equilibrium with O₂ gas at 1000 K and 1 bar and solid ZrO₂ from the Materials Project. Under the conditions that favour it least, it costs 5.80 eV more. Where the energy is below zero, the defect would form until it had moved the Fermi level. These energies put the crystal 22 meV per atom above its competing phases of other formulas, which is within the functional's error, so it is taken as level with them, which narrows the chemical potentials' range or fixes them.", "At a charge of +3 the defect can capture an electron from the conduction-band bottom, which frees 3.85 eV. Its luminescence isn't settled, since its levels aren't, so these numbers are only for information. The atoms then move, by 3.6 amu^½ Å in mass-weighted distance, and give 1.13 eV to phonons, so the emission peaks at 2.72 eV. Of that relaxation, 0.36 eV is the correction for the cell's size, mostly for the ions' polarisation beyond it. The motion and its forces are only those within the cell. By the forces that set off that motion, the phonons' mean energy is 86 meV, and so the Huang–Rhys factor is 13. That makes the band 0.73 eV wide at half its height in the cold, and 0.76 eV at 300 K. The two states' parabolas cross 1.6 eV up, which is the classical barrier to capture without light. Any error in HSE06's gap passes into these energies. This capture is at the level (+3/+2), 1.28 eV above the valence-band top and 3.85 eV below the conduction-band bottom. That isn't among the levels above, since the state at a charge of +2 misses being stable by 0.05 eV where it comes nearest. In that state, one O atom nearby moves 1.7 Å towards the site, and then has 2 O at 1.40 to 1.50 Å, while one other O atom moves 1.5 Å, and 4 atoms have between them formed 3 O–O bonds of 1.40 to 1.50 Å.", "At a charge of +4 and +3 at least one starting structure didn't settle, or rearranged the whole cell, and is left out. At a charge of −2 or above, the vacancy's holes can bond the anions around it in many ways. So further starting structures brought those anions together, or moved one towards the empty site. The most promising new structures, if any, were also relaxed in r²SCAN, and count where it finds them clearly lower. A still lower one isn't ruled out.", "These further numbers aren't settled. Another state at a charge of +3 isn't counted, since the whole cell rearranged. A state at a charge of +1 isn't counted, since this method can't put a further, loosely held hole on the same footing as the trapped first one. If they are counted, then by r²SCAN's own states, at +4, +3, +2, +1, 0, −1, −2, −3 and −4, without the trapped one, (+4/+3) lies 0.63 eV above the valence-band top, the metastable (+2/+1) lies 1.14 eV above the valence-band top and (+3/−4) lies 1.26 eV above the valence-band top."]}, "run_times": {"this_property": ["Our DFT code, r²SCAN single point (12 atoms, 75 k-points): 4 s on 4 vCPUs (AMD EPYC 9R45).", "Our DFT code, HSE06 single point with band energies (12 atoms, 75 k-points, bands at 6 k-points): 58 s on 16 vCPUs (AMD EPYC).", "Our DFT code, r²SCAN single point with band energies (12 atoms, 147 k-points, bands at 4 k-points): 7 s on 4 vCPUs (AMD EPYC).", "Our DFT code, r²SCAN DFPT Γ-point phonons, permittivity and Born charges with their ground state (12 atoms, 75 k-points, further k-points of its own for the field's response): 16 s on 16 vCPUs (Intel Xeon).", "pydefect, finite-size charge corrections, 70 runs: 1 to 3 s each on 4 vCPUs, summing to 2.7 min.", "Its runs, timed or not, include those on the perfect crystal, and any on an element, but not those behind its hull of competing phases."]}}